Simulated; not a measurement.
{"what": "The least recoil energy that knocks Cl off a surface, as in sputtering and in the ion step of plasma atomic layer etching", "surface": "amorphous HfO₂ with 6.7 OH per nm², then modified (added HCl: 1 in the cell, or 0.8 per nm²)", "kick": "It's given to the Cl atom, along the outward normal.", "series": "Other records change the material, its ending, the modifier, its coverage, the kicked atoms or the angle.", "method": "Born–Oppenheimer molecular dynamics in plane-wave PAW DFT, with r²SCAN in VASP, a cutoff of 400 eV and no dipole correction. It has Γ alone, Gaussian smearing of 0.08 eV, whose free energy it follows, and the PAW files Cl, H, Hf_pv and O.", "search": "The kicked atoms are given one common velocity, and the rest start still, at 0 K. Velocity Verlet moves them on VASP's forces, with no thermostat and a time step that keeps each move under about 0.1 Å. As bonds stretch, the electrons are solved again from spin-polarised starts, and a lower state is taken. A trial near the threshold then goes back to about where that state became the lower. The energy that it still gains is added to the outward motion of the kicked atoms and their ligands. A trial ends once the leading atom has turned back, or has come clear, with whatever it carries, by 2.5 Å more than the covalent radii's sum and at least 4 Å, or by 0.8 Å less once it's over the whole slab and pulled by under 0.2 eV/Å. One that does neither in 1.6 ps or 700 steps, or that nears the slab's next image, counts as not leaving. One that is clear counts as leaving if it has energy to spare. That is its kinetic energy along the normal, less the binding that remains and the numerical drift of the total energy, of which a hot molecule, or one with atoms that weren't kicked, is charged only its rise's share. The binding comes from the slab and the fragment calculated apart, each neutral and as it stands. Kicks are tried until one that takes it off and one that doesn't lie within 6%. That assumes that a stronger kick never does less, which can fail where the atom runs into others or can take them with it. Where that seemed likely, a weaker kick was tried too.", "limits": "This is one site and one direction, and counts only the first flight. What leaves is taken to be neutral, and the electrons stay in their lowest state that was found. Their total spin is free to change, which a real flight may be too quick for, and would then cost more. There are no vibrations, which would spread the threshold, and no spin–orbit coupling, which would lower it for a heavy open-shell atom. It isn't the ion energy at which sputtering begins, since an ion passes on only part of its energy, and that has to be turned outwards.", "check_against_measurements": "Three thresholds in r²SCAN were checked against electron-beam damage. A threshold's largest part is the energy to free an atom, which was checked by 24 elements' cohesive energies, without zero-point or spin–orbit terms. In r²SCAN those are a mean of 0.36 eV (6%) off, and the differences between elements 0.51 eV (25%), of which 94% have the right sign. The three thresholds meet the marks that were set beforehand, and those differences miss theirs, of 20%. Neither check has a surface of this sort, so it's unchecked.", "slab": "Hf₂₈ClH₁₅O₆₃, over 119 Å². The slab was cut from a glass that the learned potential PET-MAD-S 1.6 quenched from the melt, and that r²SCAN+rVV10 relaxed to zero stress. Its lower part is held, and carries three split water molecules. That potential placed the water, and annealed the slab, and r²SCAN+rVV10 then chose among several forms. Of the surface before its modification: This is one patch of 1.2 nm² of one glass, whose sites differ from each other and from other patches'. The modified layer is the lowest, in r²SCAN+rVV10 in our DFT code, of those that learned potentials proposed after 4,233 trial structures. A plasma leaves a layer that is less ordered, and often thicker. Its lattice is r²SCAN+rVV10's, from our DFT code. Its free atoms were relaxed in r²SCAN in VASP, to a largest force of 0.02 eV/Å.", "threshold_in_r²SCAN": {"eV": 6.57, "between_eV": [6.567, 6.928], "found": "where the spare energy vanishes, by interpolation", "the_Cl_leaves_just_above_it_as": "Cl", "ratio_to_the_frozen_removal_energy": 1.14}, "doubts": ["Some of these results are doubtful; see the notes after them."], "the_kicked_atoms": {"about": "In r²SCAN, before the kick. Bonds are judged by distance, up to 1.25 times the covalent radii's sum, but none is counted between a compound's cations, and only one for an H on a non-metal. Bader's charges scatter by about 0.1 e between like atoms.", "kicked_mass_Da": 35.5, "depth_of_the_Cl_under_the_highest_atom_Å": 1.27, "bonds_to_the_rest_Å": {"Cl–Hf": [2.61]}, "Bader_charges_e": {"the_kicked_Cl": -0.75, "mean_of_the_atoms_that_hold_it": {"Hf": 2.62}}, "the_slab's_gap_on_these_k_points_eV": 4.23}, "frozen_removal_energy": {"about": "The energy to take the kicked atoms far away with every atom frozen, theirs and the slab's, as single points on the r²SCAN structure. The slab and the free atoms are each neutral, and each the lowest that a few starting spins led to. The other methods start from r²SCAN's electronic states, and only rVV10 has long-range dispersion. Nothing relaxes, so it's more than a desorption energy.", "eV": {"r²SCAN": 5.75, "r²SCAN+rVV10": 5.85, "PBEsol": 5.79, "RPBE": 5.27, "HSE06": 5.68}, "the_methods": "agree that it costs energy", "spread_eV": 0.58, "spread_%_of_r²SCAN's": 10.2, "moments_in_r²SCAN_μB": {"free Cl": 1, "the slab that is left": 1.0}}, "trials_in_r²SCAN": [{"kick_eV": 6.567, "outcome": "Cl comes clear, but would fall back", "after_fs": 81, "steps_calculated": 54, "highest_rise_Å": 3.95, "kinetic_energy_along_the_normal_eV": 2.91, "binding_that_remains_eV": 2.84, "spare_eV": -0.01, "drift_of_the_total_energy_%_of_the_kick": 1.3}, {"kick_eV": 6.928, "outcome": "Cl leaves", "after_fs": 76, "steps_calculated": 51, "highest_rise_Å": 3.89, "kinetic_energy_along_the_normal_eV": 3.32, "binding_that_remains_eV": 2.83, "spare_eV": 0.4, "drift_of_the_total_energy_%_of_the_kick": 1.3}, {"kick_eV": 8.343, "outcome": "Cl leaves", "after_fs": 66, "steps_calculated": 45, "highest_rise_Å": 3.84, "kinetic_energy_along_the_normal_eV": 4.77, "binding_that_remains_eV": 2.8, "spare_eV": 1.9, "drift_of_the_total_energy_%_of_the_kick": 0.9}], "the_slowest_flight_that_left": {"about": "In r²SCAN, after the kick of 6.928 eV. The rise, the kinetic energy and the pull are along the normal, for the centre of mass of the kicked atoms with any ligands that hung on them, less any that have broken away. Their moment is that within the PAW spheres, which hold only part of it.", "columns": ["fs", "rise_Å", "kinetic_energy_eV", "the_cell's_potential_energy_eV", "pull_back_eV_per_Å", "moment_μB"], "rows": [[8.7, 0.53, 6.52, 0.4, 1.22, 0.0], [17.7, 1.05, 5.84, 1.02, 1.29, 0.0], [26.7, 1.54, 5.25, 1.58, 1.1, 0.0], [35.7, 2.01, 4.77, 2.03, 0.94, 0.0], [46.2, 2.54, 4.31, 2.43, 0.84, 0.0], [56.7, 3.03, 3.91, 2.77, 0.75, 0.0], [67.2, 3.51, 3.57, 3.04, 0.67, 0.0]], "hardest_pull_eV_per_Å": 1.34, "at_a_rise_of_Å": 0.79, "as_Cl_comes_clear": {"angle_from_the_normal_deg": 10, "kinetic_energy_of_its_sideways_motion_eV": 0.11, "kinetic_energy_of_the_slab_eV": 0.32, "largest_move_of_an_atom_of_the_slab_Å": 1.35}}, "least_energy_of_a_particle_that_could_give_the_kick": {"about": "By the kinematics of one elastic head-on collision, from the r²SCAN threshold. They hold only for one direct hit from behind the atom, as by an electron that has crossed a thin foil, and aren't thresholds for a plasma's ions.", "an_ion_eV": {"He": 18.0, "Ne": 7.11, "Ar": 6.6, "Kr": 7.87, "Xe": 9.82}, "an_electron_keV": 97.0}, "tests_of_the_method": {"The frozen removal energy in r²SCAN on a shifted 2×2 mesh": {"eV": 5.78, "difference_eV": 0.03, "difference_%": 0.6}}, "structure": {"about": "In Å, with atoms counted from 0.", "cell": [[11.045, 0.0, 0.0], [-0.301, 10.819, 0.0], [0.0, 0.0, 26.6]], "symbols": ["O", "O", "O", "Hf", "Hf", "O", "O", "O", "Hf", "O", "Hf", "Hf", "O", "O", "O", "O", "O", "Hf", "O", "Hf", "Hf", "O", "O", "O", "O", "O", "O", "Hf", "O", "O", "Hf", "O", "Hf", "Hf", "O", "Hf", "O", "O", "O", "Hf", "O", "H", "H", "O", "H", "H", "O", "H", "H", "O", "Hf", "O", "O", "O", "O", "O", "Hf", "Hf", "O", "O", "Hf", "O", "O", "Hf", "O", "O", "O", "O", "Hf", "O", "Hf", "O", "Hf", "O", "O", "O", "O", "Hf", "O", "Hf", "O", "Hf", "Hf", "O", "O", "O", "O", "Hf", "O", "O", "O", "O", "Hf", "O", "O", "O", "O", "H", "H", "H", "Cl", "H", "H", "H", "H", "H", "H"], "positions": [[4.261, 1.958, 4.916], [9.528, 8.735, 4.066], [10.165, 4.413, 4.75], [1.026, 4.792, 4.981], [-0.088, 9.996, 4.558], [4.146, 7.474, 2.655], [6.901, 8.256, 4.61], [1.971, 3.436, 3.627], [3.057, 7.979, 4.209], [5.046, 4.194, 6.951], [2.333, 1.742, 4.914], [5.618, 2.347, 6.356], [9.872, 0.572, 5.287], [7.57, 2.533, 5.751], [1.544, 9.102, 3.87], [0.983, 5.385, 6.872], [2.018, 6.307, 4.3], [8.725, 8.243, 5.782], [9.403, 6.454, 6.39], [8.717, 4.309, 6.109], [5.617, 9.168, 6.042], [10.53, 9.066, 6.431], [4.279, 2.08, 8.061], [5.564, 0.263, 6.567], [1.72, 0.124, 5.932], [3.958, 7.954, 6.117], [6.887, 7.56, 6.973], [8.797, 1.012, 6.78], [7.66, 9.826, 6.836], [9.74, 2.813, 7.216], [-0.152, 6.857, 7.828], [7.726, 4.499, 7.956], [0.732, 10.249, 7.7], [0.517, 3.438, 7.92], [1.548, 3.061, 6.13], [6.206, 5.764, 7.69], [1.466, 8.172, 7.661], [6.846, 1.814, 8.203], [5.192, 9.052, 8.168], [3.387, 7.977, 8.179], [6.962, 5.309, 5.578], [6.879, 6.044, 4.958], [6.892, 8.544, 3.691], [1.034, 0.885, 3.479], [0.503, 1.544, 3.021], [2.618, 3.776, 3.006], [4.565, 9.685, 4.312], [4.377, 10.627, 4.22], [3.936, 6.808, 2.0], [4.213, 6.125, 8.382], [4.048, 3.937, 8.804], [9.405, 8.115, 8.812], [9.952, 0.19, 8.234], [10.324, 5.037, 8.593], [5.765, 4.422, 9.866], [2.75, 10.121, 8.546], [5.26, 0.323, 8.671], [7.397, 8.715, 8.774], [0.968, 1.486, 8.329], [3.957, 2.942, 10.757], [7.438, 3.134, 9.602], [-0.012, 3.134, 10.211], [0.409, 6.833, 9.927], [4.98, 4.645, 11.9], [6.881, 6.828, 9.348], [0.385, 9.9, 9.7], [4.34, 0.166, 10.458], [6.719, 10.439, 9.606], [10.744, 1.055, 9.961], [8.371, 4.697, 10.656], [10.328, 5.114, 10.579], [8.824, 1.795, 10.193], [2.194, 10.054, 10.682], [2.112, 3.972, 9.16], [6.391, 1.894, 10.906], [7.88, 8.584, 10.941], [3.025, 8.061, 10.279], [10.104, 8.596, 10.763], [6.895, 5.228, 12.755], [7.522, 6.553, 11.208], [5.456, 2.957, 13.144], [7.832, 0.378, 11.306], [4.602, 1.397, 12.009], [1.579, 1.197, 10.987], [9.503, 10.513, 11.28], [5.858, 10.815, 12.594], [0.845, 4.955, 11.85], [1.908, 3.282, 11.153], [9.534, 6.774, 11.619], [3.237, 5.277, 11.265], [3.01, 10.614, 12.65], [0.903, 8.651, 11.807], [1.872, 6.83, 11.457], [2.581, 7.052, 13.356], [2.829, 2.559, 12.952], [5.455, 6.72, 11.66], [4.129, 5.218, 13.839], [4.759, 5.294, 14.565], [2.313, 10.864, 13.273], [2.357, 7.822, 13.888], [8.447, 1.939, 13.3], [5.538, 9.939, 12.844], [4.844, 7.208, 11.08], [3.495, 6.067, 13.776], [7.525, 4.521, 12.972], [6.406, 2.76, 13.317], [3.043, 3.128, 13.705]], "held_atoms": [0, 1, 2, 3, 4, 5, 6, 7, 8, 9, 10, 11, 12, 13, 14, 15, 16, 17, 18, 19, 20, 21, 22, 23, 24, 25, 26, 27, 28, 29, 30, 31, 32, 33, 34, 35, 36, 37, 38, 39, 40, 41, 42, 43, 44, 45, 46, 47, 48], "kicked_atoms": [100], "direction_of_the_kick": [0, 0, 1], "moves_of_over_0.2_Å_by_the_end_of_the_trial_at_6.928_eV": {"O 71": [0.02, 0.06, 0.24], "O 85": [0.2, 0.14, 0.21], "H 99": [-0.14, -0.12, 0.09], "Cl 100": [-0.31, 0.01, 3.89], "H 101": [0.64, 0.79, 0.89], "H 104": [-0.02, 0.14, 0.21], "H 105": [-0.29, 0.15, 0.55]}}, "notes_on_the_results": {"doubts": ["At 6.928 eV, Cl came clear with no moment, though it has an odd number of electrons when neutral. So it's probably an ion there, and the binding that remains, 2.83 eV (41% of the kick), includes the cost of making it neutral. As an ion, it may leave after a weaker kick."]}, "run_times": ["r²SCAN relaxation in VASP (107 atoms): 502 s on 32 vCPUs (AMD EPYC).", "single point in VASP (r²SCAN), 7 runs (106 to 107 atoms): 115 to 782 s each on 32 vCPUs (AMD EPYC, Intel Xeon).", "single points of a free atom or molecule in VASP, in several spin states (r²SCAN) (1 atoms): 31 s on 16 vCPUs (AMD EPYC).", "a leg of a r²SCAN trajectory in VASP, 3 runs (107 atoms): 1,902 to 2,809 s each on 32 vCPUs (AMD EPYC, Intel Xeon).", "single points in VASP (r²SCAN, r²SCAN+rVV10, PBEsol, RPBE), 2 runs (106 to 107 atoms): 237 to 433 s each on 32 vCPUs (AMD EPYC).", "single points of a free atom or molecule in VASP, in several spin states (r²SCAN, r²SCAN+rVV10, PBEsol, RPBE) (1 atoms): 41 s on 16 vCPUs (AMD EPYC).", "r²SCAN single point in VASP, with Bader's charges by critic2 (107 atoms): 129 s on 32 vCPUs (AMD EPYC).", "single points in VASP (r²SCAN, HSE06), 2 runs (106 to 107 atoms): 999 to 1,990 s each on 32 vCPUs (AMD EPYC).", "single points of a free atom or molecule in VASP, in several spin states (r²SCAN, HSE06) (1 atoms): 42 s on 16 vCPUs (Intel Xeon)."]}